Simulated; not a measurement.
{"formula": "Sr2CuAu4Al3", "space_group": "P-4m2", "property": "relaxed structure and formation energy", "method": {"name": "r²SCAN", "program": "our DFT code", "known_error": "On alloys and other crystals with few anions or none in our tests, it missed measured formation enthalpies by 0.05 eV per atom and volumes by 1.5% on average. Its competing phases and elements may have used any of our builds. Put on one zero, their energies agreed within 0.13 meV per atom in nine of ten, but about one magnetic run in fifty ended in another state."}, "notes": ["A learned potential took the relaxation's first steps, and DFT finished it. No distortion of lower symmetry was looked for, except any that an order of spins or orbitals brings, so the crystal may be unstable against one.", "The values with spin–orbit coupling rest on a further run, with no atom moved. All the others leave it out. In our tests on six compounds, our DFT code and VASP differed by 0.01 eV per atom on average in the coupling's effect on the formation energy.", "The hull is built from a list of measured and predicted phases of these elements, in the same method. Most of those were relaxed by a learned potential and then loosely by DFT, which in a few left the potential's cell as it was.", "In our tests the cohesive energies of 22 transition metals missed by 0.4 eV per atom on average, and a compound carries its elements' errors in proportion.", "The states at the Fermi level are averaged over about 0.1 eV.", "A label such as Au1 counts that element's sites, in the structure's order.", "The formation energy is relative to fcc Sr (ferromagnetic in r²SCAN, unlike the real metal; the moments lower that metal by about 8 meV per Sr atom), fcc Cu, fcc Au and fcc Al.", "Our list of phases has no other structure of this formula, so none was compared."], "structure": {"cell": {"a": 4.536, "c": 10.226}, "sites": [["Sr", "2g", 0, 0.5, 0.245], ["Cu", "1a", 0, 0, 0], ["Au", "1c", 0.5, 0.5, 0.5], ["Au", "1d", 0, 0, 0.5], ["Au", "2g", 0, 0.5, 0.8728], ["Al", "1b", 0.5, 0.5, 0], ["Al", "2g", 0, 0.5, 0.623]], "relaxed_in": "r²SCAN", "before_relaxation": {"source": "a calculated one from the Alexandria database", "space_group": "P-4m2", "cell": {"a": 4.657, "c": 9.994}, "sites": [["Sr", "2g", 0, 0.5, 0.2447], ["Cu", "1a", 0, 0, 0], ["Au", "1c", 0.5, 0.5, 0.5], ["Au", "1d", 0, 0, 0.5], ["Au", "2g", 0, 0.5, 0.8746], ["Al", "1b", 0.5, 0.5, 0], ["Al", "2g", 0, 0.5, 0.6192]]}}, "values": {"formation_energy_eV_per_atom": -0.601, "energy_above_hull_meV_per_atom": 63, "cohesive_energy_eV_per_atom": 3.8, "band_gap_eV": 0.0, "states_at_fermi_level_per_eV_per_atom": 0.47, "unenhanced_sommerfeld_coefficient_mJ_per_K2_per_mol_of_atoms": 1.12, "density_g_per_cm3": 8.74, "volume_Å3_per_atom": 21.04, "magnetic_order": "none", "formation_energy_with_spin_orbit_eV_per_atom": -0.623, "band_gap_with_spin_orbit_eV": 0.0, "states_at_fermi_level_with_spin_orbit_per_eV_per_atom": 0.46, "dimensions_of_bonding": 3, "is_polar": false, "nearest_neighbours_Å": {"Au–Al": 2.55, "Cu–Au": 2.61, "Sr–Cu": 3.38}, "neighbours": {"Sr": "2 Cu at 3.38 Å, 6 Al (2 at 3.38 and 4 at 3.48 Å) and 8 Au (4 at 3.43 and 4 at 3.46 Å)", "Cu": "4 Au at 2.61 Å, 4 Al at 3.21 Å and 4 Sr at 3.38 Å", "Au1 and Au2": "4 Al at 2.59 Å, 4 Au at 3.21 Å and 4 Sr at 3.46 Å", "Au3": "3 Al (1 at 2.55 and 2 at 2.61 Å), 2 Cu at 2.61 Å and 4 Sr at 3.43 Å", "Al1": "4 Au at 2.61 Å, 4 Cu at 3.21 Å and 4 Sr at 3.38 Å", "Al2": "5 Au (1 at 2.55 and 4 at 2.59 Å) and 4 Sr at 3.48 Å"}, "lowest_mixture_of_other_formulas": [{"formula": "SrAu2Al", "space_group": "Pnma", "share_of_atoms": 0.629, "formation_energy_eV_per_atom": -0.754, "structure_is_by_analogy": true}, {"formula": "SrCu7Al6", "space_group": "Cmcm", "share_of_atoms": 0.2, "formation_energy_eV_per_atom": -0.351, "structure_is_by_analogy": true}, {"formula": "SrAu3Al2", "space_group": "Pnma", "share_of_atoms": 0.171, "formation_energy_eV_per_atom": -0.698, "structure_is_from": "the Materials Project"}], "energy_above_that_mixture_meV_per_atom": 63}, "notes_on_the_results": {"notes": ["No lower state came from starting with parallel spins."]}, "run_times": {"relaxation_and_ground_state": ["The learned potential PET-MAD, first guess at the structure, which DFT may not use (10 atoms): 14 s on 4 vCPUs (AMD EPYC).", "Our DFT code, r²SCAN single point, 5 runs (10 atoms): from 14 s (144 k-points, light settings) to 31 s (432 k-points) on 4 vCPUs (AMD EPYC), summing to 1.9 min.", "Our DFT code, r²SCAN relaxation, 2 runs (10 atoms): 17 s (192 k-points, 8 steps) and 22 s (432 k-points, 6 steps) on 16 vCPUs (AMD EPYC).", "Our DFT code, r²SCAN single point with band energies (10 atoms, 216 k-points, bands at 121 k-points): 15 s on 16 vCPUs (AMD EPYC).", "Our DFT code, r²SCAN single point with density of states (10 atoms, 147 k-points, 1,176-point k-mesh for the density of states): 13 s on 16 vCPUs (AMD EPYC).", "Our DFT code, r²SCAN+SOC single point with density of states (10 atoms, 147 k-points, 1,176-point k-mesh for the density of states): 43 s on 16 vCPUs (AMD EPYC).", "Together these used 38 vCPU-minutes."]}}